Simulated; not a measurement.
{"formula": "Ca2OsH6", "space_group": "Fm-3m", "property": "orbital make-up of the electronic states", "method": {"name": "r²SCAN, with Löwdin's projections of the states", "program": "our DFT code", "known_error": "In our tests on 61 crystals, our DFT code and VASP agreed within 0.05 eV on a centre and 1 point on a share nine times in ten, but another choice of orbitals often changes a share by 10 to 60% of itself, and typically moves a centre by 0.1 eV, or by 0.3 for an early metal's d and 0.7 for a metal's p."}, "notes": ["Our DFT code projects the states on free atoms' orbitals, made orthogonal by Löwdin's method, and our own script averages over energy, so counts and shares are approximate.", "A shell's centre is the mean energy of the middle 80% of its filled states, over all its element's atoms, and its marks are the means around their 10% and 90% points. Its count includes its share of the bonds, so a formally empty shell has one too.", "Energies are from the valence-band top, and states are counted down to −12 eV. A shell may have gaps between its marks, so its centre is a mean and needn't be a level. Weight in a distant band can pull a mark far out, and the centre too.", "The shares of the highest filled and the lowest empty state are means over any states that are degenerate with them. Those within 0.3 eV can differ, since a flatter band nearby can outweigh that state.", "The rest of the states lies in shells that aren't named, such as most elements' outer s, or in no orbital, as between the atoms. Most metals' empty p shells aren't projected on, so their neighbours' counts and shares take in part of that weight.", "The empty d shell of Ca is projected on for the shares, and not for the counts.", "The d shell of Ca is wide enough to take in part of the neighbours' states, so its weight in the filled states can be too high.", "These states are calculated without spin–orbit coupling, which would split Os 5d.", "The remaining notes are on the crystal's structure and ground state.", "The gap in r²SCAN is typically 20 to 30% too narrow, by our tests.", "With spin–orbit coupling a gap in r²SCAN is usually too narrow, so it needn't be nearer the real one than the gap without."], "values": {"filled_shells": {"Os 5d": {"electrons_per_atom": 7.6, "centre_eV": -1.04, "lower_mark_eV": -4.4, "upper_mark_eV": -0.1}, "H 1s": {"electrons_per_atom": 1.3, "centre_eV": -3.15, "lower_mark_eV": -5.7, "upper_mark_eV": -1.7}}, "shares_within_0.3_eV_of_the_valence_band_top_percent": {"Os 5d": 89, "Ca 3d": 7, "H 1s": 1, "the rest": 3}, "shares_within_0.3_eV_of_the_conduction_band_bottom_percent": {"Os 5d": 41, "Ca 3d": 39, "H 1s": 13, "the rest": 7}, "shares_of_the_highest_filled_state_percent": {"Os 5d": 90, "Ca 3d": 8, "the rest": 1}, "shares_of_the_lowest_empty_state_percent": {"Os 5d": 45, "Ca 3d": 33, "H 1s": 15, "the rest": 7}}, "structure": {"cell": {"a": 7.212}, "sites": [["Ca", "8c", 0.25, 0.25, 0.25], ["Os", "4a", 0, 0, 0], ["H", "24e", 0.2375, 0, 0]], "relaxed_in": "r²SCAN", "starting_structure": "a calculated one from the Materials Project"}, "ground_state": {"method": "r²SCAN", "program": "our DFT code", "energy_above_hull_meV_per_atom": 0, "magnetic_order": "none"}, "run_times": {"this_property": ["Our DFT code, r²SCAN single point with density of states, 2 runs (9 atoms, 6×6×6 k-mesh, 13×13×13 k-mesh for the density of states): 9 s each on 4 vCPUs (Intel Xeon).", "Of these, the runs added for the analysis of the shells (methods run: r²SCAN) used 36 vCPU-seconds.", "Of these, the runs added for the analysis of the band edges (methods run: r²SCAN) used 36 vCPU-seconds.", "A calculation may also rest on runs that weren't added for it."]}}